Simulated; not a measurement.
{"formula": "TiPd2Cu", "space_group": "I4/mmm", "property": "electric field gradients and quadrupole couplings", "method": {"name": "r²SCAN", "program": "our DFT code", "known_error": "In our tests on 74 crystals, 83 quadrupole couplings of various elements lay typically 10% from the measured ones, and within 25% four times in five, though small ones can be far off."}, "notes": ["The gradients are for atoms at rest. Vzz is the tensor's principal value of largest size. A coupling is the size of eQVzz/h, for the isotope's tabulated quadrupole moment Q (Stone, IAEA, INDC(NDS)-0833, 2021).", "The gradient at Pd is what is left of large parts that cancel. In our repeats of gradients over 0.3 × 10²¹ V/m² that passed our other checks, our DFT code's and VASP's sizes differed by over a quarter at 3 of 36 sites of Pd and 12 of 55 of Pt."], "caution": "Some of these results are doubtful; see the notes after them.", "values": {"sites": {"Ti": {"Vzz_1e21_V_per_m2": -1.28, "asymmetry": 0.0, "isotope": "49Ti", "quadrupole_coupling_size_MHz": 7.66, "highest_NQR_line_MHz": 1.64}, "Pd": {"Vzz_1e21_V_per_m2": 3.39, "asymmetry": 0.0, "isotope": "105Pd", "quadrupole_coupling_size_MHz": 54.1, "highest_NQR_line_MHz": 16.2}, "Cu": {"Vzz_1e21_V_per_m2": -4.53, "asymmetry": 0.0, "Vzz_axis": "along c", "isotope": "63Cu", "quadrupole_coupling_size_MHz": 24.1, "highest_NQR_line_MHz": 12.0}}}, "structure": {"cell": {"a": 3.894, "c": 7.42}, "sites": [["Ti", "2a", 0, 0, 0], ["Pd", "4d", 0, 0.5, 0.25], ["Cu", "2b", 0, 0, 0.5]], "relaxed_in": "r²SCAN", "starting_structure": "a calculated one from the Alexandria database"}, "ground_state": {"method": "r²SCAN", "program": "our DFT code", "energy_above_hull_meV_per_atom": 0, "magnetic_order": "none"}, "notes_on_the_results": {"notes": ["By Löwdin's projections, Cu's d orbitals hold 9.72 electrons, and dxy + dx²−y² − (dxz + dyz)/2 − dz² is −0.04, with z along the axis of Vzz. These counts move charge from anions to cations, so they compare only between sites with like neighbours, and to about 0.03 electron. A positive imbalance makes Vzz more positive, but uneven p orbitals, which aren't counted, often outweigh it.", "At Ti and Pd, a coarser mesh of k-points may change the gradient by up to a quarter, or by 0.04 × 10²¹ V/m² where it is small.", "The remaining notes are on the crystal's structure and ground state.", "Learned potentials relaxed some other structures of this formula and put them higher, and DFT didn't calculate them, so one may still be lower."]}, "run_times": {"this_property": ["Our DFT code, r²SCAN single point with electric field gradients (4 atoms, 18,000 k-points): 20 s on 16 vCPUs (AMD EPYC).", "Our DFT code, r²SCAN single point with electric field gradients (4 atoms, 6,615 k-points): 26 s on 4 vCPUs (AMD EPYC).", "Our DFT code, r²SCAN single point (4 atoms, 3,888 k-points): 24 s on 4 vCPUs (AMD EPYC).", "Together these used 8.7 vCPU-minutes."]}}